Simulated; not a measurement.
{"formula": "Ti8WSn2", "space_group": "Immm", "property": "Bader charges", "method": {"name": "r²SCAN, with Bader's analysis of the density", "program": "our DFT code", "known_error": "In our tests on over 100 crystals, our DFT code's and VASP's mean charges of an element differed by 0.01 e in the median, and by about 0.3 e at most, in perchlorates, where our DFT code's match a calculation with all the electrons."}, "notes": ["A Bader charge is not an oxidation state: in a salt it's usually smaller, and in an alloy it also counts how the atoms share the space.", "Our own script averages the atoms' charges, and gives any maximum of the density on a bond between two like atoms of a non-metal or metalloid to those atoms.", "Electrons between the atoms, as in an electride, count as an atom's unless the density has a maximum there.", "The values leave out spin–orbit coupling.", "The remaining notes are on the crystal's structure and ground state.", "r²SCAN can give a metal moments that are too large, or that the real one lacks, and can choose the wrong order."], "structure": {"cell": {"a": 4.716, "b": 6.309, "c": 13.418}, "sites": [["Ti", "4g", 0, 0.2565, 0], ["Ti", "4i", 0, 0, 0.1671], ["Ti", "8l", 0, 0.2328, 0.3645], ["W", "2b", 0, 0.5, 0.5], ["Sn", "4j", 0.5, 0, 0.3125]], "relaxed_in": "r²SCAN", "starting_structure": "a calculated one from the Alexandria database"}, "values": {"mean_charges_e": {"Ti": 0.79, "W": -2.6, "Sn": -1.87}, "mean_basin_volumes_Å3": {"Ti": 13.7, "W": 29.4, "Sn": 30.4}}, "ground_state": {"method": "r²SCAN", "program": "our DFT code", "energy_above_hull_meV_per_atom": 86, "magnetic_order": "antiferromagnetic"}, "run_times": {"this_property": ["Our DFT code, r²SCAN single point with Bader charges (22 atoms, 240 k-points, spin-polarised): 2.4 min on 16 vCPUs (Intel Xeon)."]}}